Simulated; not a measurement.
{"subject": "A step of wet etching: the Si–O bond of Si(OH)₂F–OSi(OH)₃, attacked in water by HF with acetic acid, with 3 further water molecules", "context": "The cluster is a free molecule that stands for one site of SiO₂, with no lattice to hold it. The etchant is met in HF diluted with acetic acid. Clusters and etchants are crossed systematically, so this needn't be a workable etch, and one step's rate isn't a film's etch rate.", "cluster_smiles": "O[Si](O)(O)[O:2][Si:1](O)(O)F", "etchant_smiles": "[FH:3].CC(O)=O", "numbered_atoms": "1 is the centre, 2 leaves it, and 3 or an atom like it attacks. Protons on N, O, S and halogens are free to move, so the names are of the starting forms.", "total_charge": 0, "method": {"search": "A learned potential (OrbMol-v2), with a correction for the solvent that we fitted to DFT, searched at random for the complexes, intermediates and saddles, with protons passing directly or by way of the other molecules. It kept only paths on which the named etchant breaks the named bond, though a water may bind the centre too, and which leave the cluster's other bonds whole. So an attack by another of the molecules, on another bond or on a capping group may be faster. Most of that search ran on a quicker network that we taught to copy the potential, which then refined the lowest. All structures are closed shells, so no path by way of radicals, or of the solid's own electrons and holes, was searched.", "structures_and_vibrations": "B3LYP-D4 in PySCF, in a C-PCM continuum of water with SMD's radii (but at least 2 Å for metals), then converged the lowest candidates, followed each saddle downhill to both its ends by relaxations in short steps, and gave the vibrations, by differences of its forces. Its basis is def2-SVP on H to F, and def2-TZVP on heavier atoms without the main groups' f functions, with diffuse functions on N, chalcogens and halogens. Every structure, vibration and energy here is from DFT or beyond. ", "energies": "Final energies are single points by PySCF, in the def2-TZVPD basis with density fitting, in SMD's continuum of water at 25 °C, with SMD18's radii for Br and I and at least 2 Å for each metal. Elements past Kr have def2's scalar-relativistic core potentials, and there is no other relativity, no spin–orbit coupling and no counterpoise correction. The second continuum is C-PCM, with 1.2 times the van der Waals radii (1.32 Å for H, and at least 2.4 Å for metals) and no surface tensions. The values in a vacuum are on the same structures. There most ions with two or more negative charges don't bind their last electrons, which only the basis holds in. CCSD(T) is a composite estimate of its basis limit in a vacuum, with ωB97M-V's solvation energy added: Hartree–Fock in quadruple zeta, MP2's correlation extrapolated from triple and quadruple zeta (both by PySCF), and Psi4's DLPNO-CCSD(T) less its local MP2 in triple zeta, with its normal cut-offs, but for a tight one on pairs and looser ones on triples. The bases are jun-cc-pV(n+d)Z for H, B to F and Al to Cl, cc-pwCVnZ for the d block, and aug-cc-pwCVnZ less its highest diffuse shell for the heavier p block, with core potentials from Cu on. The d block's outer cores and the heavier p block's d shells are correlated, and other cores are frozen. On 14 small reactions of ours, the local approximation was 0.014 eV (0.6% of their mean size) from canonical CCSD(T) on average, and at most 0.04 eV (3%), and bound every complex a little too weakly.", "charges_and_bond_orders": "Charges, Wiberg's bond orders (both in intrinsic atomic orbitals) and frontier levels are ωB97M-V's in SMD. Atoms are numbered by their lines in that point's own structure, and angles are in degrees.", "free_energies": "A free energy adds to each method's energy the zero-point and thermal terms of a rigid rotor and harmonic oscillator, with Grimme's free-rotor entropy for soft modes, at 1 mol/L. Each state is the lowest arrangement that was found for it, with no symmetry number or entropy of conformers, so values are for one bond. Changes of conformer and of hydrogen bonds, the moves of protons away from an intermediate's centre or within the reactants' and products' complexes, and a metal's uptake of water are all taken to be fast.", "barriers_and_rates": "The barrier is the largest rise in free energy along the path, from the separate reactants, their complex, or any intermediate that is reached before that rise's top. B3LYP-D4, with estimated thermal terms, judges which minima off the path are so reached. But where such a minimum seemed deep enough to raise the barrier, and its way in lay within about 30 kJ/mol of that top, ωB97M-V at 25 °C settles it for all methods. Every method's barrier is along the path that is lowest by ωB97M-V, which needn't be its own lowest. Rates are Eyring's, with no tunnelling or recrossing. The continuum is that of pure water at 25 °C at every temperature, which is a rough stand-in for a hot or concentrated bath, and its own entropy is counted in the energy. Bringing molecules together costs a gas's entropy here, so a barrier from the separate reactants probably grows too fast with temperature, by roughly 15 kJ/mol in 100 K, and these rates give no reliable activation energy."}, "known_errors": "These calculations missed their check against measurements, in every method. On 31 measured rates of molecules in water, ωB97M-V's barriers are 13 kJ/mol (17%) off on average, which is over a hundredfold in rate. It orders 49 of 53 clearly different pairs of molecules' rates rightly, but its differences are about as far off as the measured ones are large. Against 19 etch rates of Si, Ge and their compounds, each taken as one site's barrier, it's 27 kJ/mol (30%) off, and orders only 16 of 21 clear pairs rightly, so it doesn't predict selectivities. Its 22 activation energies are 30 kJ/mol (51%) too low on average. No molecule tested an oxidation, fluoride's attack on Si, or any bond of Si or Ge but Si–O, and nothing tested HfO₂, ZrO₂, a low-k film or any III–V compound but AlN. For Si–O bonds, ωB97M-V's barriers are 13 kJ/mol (19%) too high on average for four methylsiloxanes with H₃O⁺ and OH⁻, but 30 (30%) too low against six etch rates of silica. In our own tests, three new searches in place of the one, with an earlier and less thorough way of following them up, moved 102 barriers by 4 kJ/mol (6%) on average, 13 of them by over 10, and by at most 26. Converging and vibrating the structures again in a triple-zeta basis on every atom moved 21 smaller cases' barriers by 1.2 kJ/mol (1.4%) on average, and by at most 4. The forces leave out the grid's response. Adding it, on a finer grid, moved 34 structures' free energies by 0.3 kJ/mol on average (0.4% of a typical barrier), and by at most 3.", "separate_reactants": {"about": "The zero of every level is the cluster alone at 1 mol/L, and the etchant together with its waters at 1 mol/L, each in the continuum. That leaves out the coming together of C₂H₄O₂ and HF from a dilute bath, whose free energy is +5 kJ/mol by ωB97M-V at 1 mol/L, from three waters round each.", "cluster": {"centre": "Si6", "centre's_charge": 2.04, "centre's_neighbours": [{"atoms": "Si6–O5", "group": "O(Si), which leaves", "length_ang": 1.609, "bond_order": 0.73, "charge": -1.03, "hydrogen_bonds_accepted": 0}, {"atoms": "Si6–O7", "group": "OH", "length_ang": 1.621, "bond_order": 0.78, "charge": -0.91, "hydrogen_bonds_accepted": 0, "angle_from_the_leaving_atom": 114}, {"atoms": "Si6–O8", "group": "OH", "length_ang": 1.618, "bond_order": 0.78, "charge": -0.91, "hydrogen_bonds_accepted": 0, "angle_from_the_leaving_atom": 109}, {"atoms": "Si6–F9", "group": "F", "length_ang": 1.608, "bond_order": 0.63, "charge": -0.58, "hydrogen_bonds_accepted": 0, "angle_from_the_leaving_atom": 106}], "highest_filled_eV": -11.588, "lowest_empty_eV": 0.46, "imaginary_modes_counted_as_real_per_cm": ["20i"]}, "etchant_with_its_waters": {"molecules": "C₂H₄O₂ + HF + 3 H₂O", "highest_filled_eV": -10.749}}, "mechanism": "associative: the centre takes a new group, and the bond breaks afterwards", "lowest_path_found": [{"point": "the reactants' complex", "molecules": "Si₂H₅O₆F + C₂H₄O₂ + F⁻ + H₃O⁺ + 2 H₂O", "free_energy_at_25_C_kJ_per_mol": {"ωB97M-V": 12.0, "PBE0-D3(BJ)": 1.9, "r²SCAN-D4": -2.2, "LC-ωPBE-D3(BJ)": 11.3, "ωB97M-V in C-PCM": 19.3}, "energy_without_thermal_terms_by_ωB97M-V_kJ_per_mol": -66.3, "centre": "Si6", "centre's_charge": 2.01, "centre's_neighbours": [{"atoms": "Si6–O5", "group": "O(Si), which leaves", "length_ang": 1.615, "bond_order": 0.73, "charge": -1.02, "hydrogen_bonds_accepted": 0}, {"atoms": "Si6–O7", "group": "OH", "length_ang": 1.607, "bond_order": 0.81, "charge": -0.93, "hydrogen_bonds_accepted": 0, "angle_from_the_leaving_atom": 114}, {"atoms": "Si6–O8", "group": "OH", "length_ang": 1.632, "bond_order": 0.74, "charge": -0.9, "hydrogen_bonds_accepted": 1, "angle_from_the_leaving_atom": 111}, {"atoms": "Si6–F9", "group": "F", "length_ang": 1.607, "bond_order": 0.63, "charge": -0.58, "hydrogen_bonds_accepted": 0, "angle_from_the_leaving_atom": 105}], "imaginary_modes_counted_as_real_per_cm": ["21i"]}, {"point": "saddle 1", "what": "Between the two ends of its descents, Si6–F10 forms.", "unstable_mode_per_cm": "184i", "that_mode_mostly_changes": ["Si6–F10"], "free_energy_at_25_C_kJ_per_mol": {"ωB97M-V": 28.1, "PBE0-D3(BJ)": 26.2, "r²SCAN-D4": 17.9, "LC-ωPBE-D3(BJ)": 30.6, "ωB97M-V in C-PCM": 36.7}, "energy_without_thermal_terms_by_ωB97M-V_kJ_per_mol": -49.5, "centre": "Si6", "centre's_charge": 1.97, "centre's_neighbours": [{"atoms": "Si6–O5", "group": "O(Si), which leaves", "length_ang": 1.635, "bond_order": 0.69, "charge": -1.02, "hydrogen_bonds_accepted": 0}, {"atoms": "Si6–O7", "group": "OH", "length_ang": 1.638, "bond_order": 0.74, "charge": -0.89, "hydrogen_bonds_accepted": 1, "angle_from_the_leaving_atom": 115}, {"atoms": "Si6–O8", "group": "OH", "length_ang": 1.639, "bond_order": 0.76, "charge": -0.91, "hydrogen_bonds_accepted": 0, "angle_from_the_leaving_atom": 118}, {"atoms": "Si6–F9", "group": "F", "length_ang": 1.641, "bond_order": 0.56, "charge": -0.62, "hydrogen_bonds_accepted": 0, "angle_from_the_leaving_atom": 99}, {"atoms": "Si6–F10", "group": "F", "length_ang": 2.216, "bond_order": 0.2, "charge": -0.64, "hydrogen_bonds_accepted": 2, "angle_from_the_leaving_atom": 85}], "other_imaginary_modes_counted_as_real_per_cm": ["12i"]}, {"point": "intermediate 1", "what": "an adduct", "molecules": "Si₂H₅O₆F₂⁻ + C₂H₄O₂ + H₃O⁺ + 2 H₂O", "free_energy_at_25_C_kJ_per_mol": {"ωB97M-V": 13.0, "PBE0-D3(BJ)": 14.7, "r²SCAN-D4": 6.0, "LC-ωPBE-D3(BJ)": 15.8, "ωB97M-V in C-PCM": 24.2}, "energy_without_thermal_terms_by_ωB97M-V_kJ_per_mol": -67.5, "centre": "Si6", "centre's_charge": 1.95, "centre's_neighbours": [{"atoms": "Si6–O5", "group": "O(Si), which leaves", "length_ang": 1.655, "bond_order": 0.66, "charge": -1.02, "hydrogen_bonds_accepted": 0}, {"atoms": "Si6–O7", "group": "OH", "length_ang": 1.681, "bond_order": 0.68, "charge": -0.88, "hydrogen_bonds_accepted": 1, "angle_from_the_leaving_atom": 117}, {"atoms": "Si6–O8", "group": "OH", "length_ang": 1.663, "bond_order": 0.73, "charge": -0.92, "hydrogen_bonds_accepted": 0, "angle_from_the_leaving_atom": 120}, {"atoms": "Si6–F9", "group": "F", "length_ang": 1.726, "bond_order": 0.46, "charge": -0.6, "hydrogen_bonds_accepted": 1, "angle_from_the_leaving_atom": 92}, {"atoms": "Si6–F10", "group": "F", "length_ang": 1.751, "bond_order": 0.46, "charge": -0.62, "hydrogen_bonds_accepted": 1, "angle_from_the_leaving_atom": 90}]}, {"point": "saddle 2", "what": "Between the two ends of its descents, H23 moves from O14 to O5 and H27 moves from O15 to O13.", "unstable_mode_per_cm": "740i", "that_mode_mostly_changes": ["O5–H23", "O14–H23"], "free_energy_at_25_C_kJ_per_mol": {"ωB97M-V": 34.0, "PBE0-D3(BJ)": 33.6, "r²SCAN-D4": 22.3, "LC-ωPBE-D3(BJ)": 36.3, "ωB97M-V in C-PCM": 38.6}, "energy_without_thermal_terms_by_ωB97M-V_kJ_per_mol": -39.5, "centre": "Si6", "centre's_charge": 1.97, "centre's_neighbours": [{"atoms": "Si6–O5", "group": "O(Si), which leaves", "length_ang": 1.815, "bond_order": 0.46, "charge": -0.93, "hydrogen_bonds_accepted": 1}, {"atoms": "Si6–O7", "group": "OH", "length_ang": 1.684, "bond_order": 0.66, "charge": -0.86, "hydrogen_bonds_accepted": 2, "angle_from_the_leaving_atom": 88}, {"atoms": "Si6–O8", "group": "OH", "length_ang": 1.658, "bond_order": 0.73, "charge": -0.9, "hydrogen_bonds_accepted": 0, "angle_from_the_leaving_atom": 89}, {"atoms": "Si6–F9", "group": "F", "length_ang": 1.633, "bond_order": 0.59, "charge": -0.6, "hydrogen_bonds_accepted": 0, "angle_from_the_leaving_atom": 88}, {"atoms": "Si6–F10", "group": "F", "length_ang": 1.701, "bond_order": 0.52, "charge": -0.64, "hydrogen_bonds_accepted": 0, "angle_from_the_leaving_atom": 179}], "other_changing_bonds": [{"atoms": "O5–H23", "length_ang": 1.228, "bond_order": 0.38}, {"atoms": "O13–H27", "length_ang": 1.087, "bond_order": 0.55}, {"atoms": "O14–H23", "length_ang": 1.19, "bond_order": 0.44}, {"atoms": "O15–H27", "length_ang": 1.377, "bond_order": 0.28}]}, {"point": "intermediate 2", "what": "an adduct", "molecules": "Si₂H₆O₆F₂ + C₂H₄O₂ + 3 H₂O", "free_energy_at_25_C_kJ_per_mol": {"ωB97M-V": 29.1, "PBE0-D3(BJ)": 31.7, "r²SCAN-D4": 24.7, "LC-ωPBE-D3(BJ)": 34.1, "ωB97M-V in C-PCM": 29.6}, "energy_without_thermal_terms_by_ωB97M-V_kJ_per_mol": -52.6, "centre": "Si6", "centre's_charge": 1.99, "centre's_neighbours": [{"atoms": "Si6–O5", "group": "OH(Si), which leaves", "length_ang": 1.901, "bond_order": 0.37, "charge": -0.85, "hydrogen_bonds_accepted": 0}, {"atoms": "Si6–O7", "group": "OH", "length_ang": 1.658, "bond_order": 0.71, "charge": -0.88, "hydrogen_bonds_accepted": 1, "angle_from_the_leaving_atom": 87}, {"atoms": "Si6–O8", "group": "OH", "length_ang": 1.652, "bond_order": 0.72, "charge": -0.9, "hydrogen_bonds_accepted": 0, "angle_from_the_leaving_atom": 85}, {"atoms": "Si6–F9", "group": "F", "length_ang": 1.626, "bond_order": 0.6, "charge": -0.59, "hydrogen_bonds_accepted": 0, "angle_from_the_leaving_atom": 86}, {"atoms": "Si6–F10", "group": "F", "length_ang": 1.677, "bond_order": 0.55, "charge": -0.63, "hydrogen_bonds_accepted": 0, "angle_from_the_leaving_atom": 178}]}, {"point": "saddle 3", "what": "Between the two ends of its descents, Si6–O5 breaks.", "unstable_mode_per_cm": "101i", "that_mode_mostly_changes": ["O5–Si6"], "free_energy_at_25_C_kJ_per_mol": {"ωB97M-V": 32.6, "PBE0-D3(BJ)": 38.5, "r²SCAN-D4": 31.5, "LC-ωPBE-D3(BJ)": 41.4, "ωB97M-V in C-PCM": 36.9}, "energy_without_thermal_terms_by_ωB97M-V_kJ_per_mol": -45.6, "centre": "Si6", "centre's_charge": 2.0, "centre's_neighbours": [{"atoms": "Si6–O5", "group": "OH(Si), which leaves", "length_ang": 2.196, "bond_order": 0.23, "charge": -0.86, "hydrogen_bonds_accepted": 0}, {"atoms": "Si6–O7", "group": "OH", "length_ang": 1.649, "bond_order": 0.72, "charge": -0.89, "hydrogen_bonds_accepted": 1, "angle_from_the_leaving_atom": 81}, {"atoms": "Si6–O8", "group": "OH", "length_ang": 1.616, "bond_order": 0.81, "charge": -0.92, "hydrogen_bonds_accepted": 0, "angle_from_the_leaving_atom": 86}, {"atoms": "Si6–F9", "group": "F", "length_ang": 1.644, "bond_order": 0.57, "charge": -0.62, "hydrogen_bonds_accepted": 0, "angle_from_the_leaving_atom": 176}, {"atoms": "Si6–F10", "group": "F", "length_ang": 1.613, "bond_order": 0.61, "charge": -0.58, "hydrogen_bonds_accepted": 0, "angle_from_the_leaving_atom": 81}]}, {"point": "the products' complex", "molecules": "SiH₄O₄ + SiH₂O₂F₂ + C₂H₄O₂ + 3 H₂O", "free_energy_at_25_C_kJ_per_mol": {"ωB97M-V": 2.4, "PBE0-D3(BJ)": -3.0, "r²SCAN-D4": -5.2, "LC-ωPBE-D3(BJ)": 4.7, "ωB97M-V in C-PCM": 6.1}, "energy_without_thermal_terms_by_ωB97M-V_kJ_per_mol": -61.9, "centre": "Si6", "centre's_charge": 2.06, "centre's_neighbours": [{"atoms": "Si6–O5", "group": "OH(Si), which leaves", "length_ang": 3.625, "bond_order": 0, "charge": -0.9, "hydrogen_bonds_accepted": 1}, {"atoms": "Si6–O7", "group": "OH", "length_ang": 1.607, "bond_order": 0.8, "charge": -0.92, "hydrogen_bonds_accepted": 1}, {"atoms": "Si6–O8", "group": "OH", "length_ang": 1.605, "bond_order": 0.82, "charge": -0.93, "hydrogen_bonds_accepted": 0}, {"atoms": "Si6–F9", "group": "F", "length_ang": 1.601, "bond_order": 0.63, "charge": -0.58, "hydrogen_bonds_accepted": 0}, {"atoms": "Si6–F10", "group": "F", "length_ang": 1.601, "bond_order": 0.63, "charge": -0.58, "hydrogen_bonds_accepted": 0}], "imaginary_modes_counted_as_real_per_cm": ["28i", "5i"]}], "barrier": {"at_25_C_kJ_per_mol": {"ωB97M-V": 34.0, "PBE0-D3(BJ)": 38.5, "r²SCAN-D4": 33.7, "LC-ωPBE-D3(BJ)": 41.4, "ωB97M-V in C-PCM": 38.6}, "range_over_the_methods_kJ_per_mol": 7.7, "that_range_as_percent_of_ωB97M-V's_barrier": 23, "by_ωB97M-V_it_runs": "from the separate reactants to saddle 2", "its_parts_by_ωB97M-V_kJ_per_mol": {"energy_in_a_vacuum": -41.7, "the_continuum": 2.2, "zero_point_energy": 7.0, "thermal_enthalpy": -6.1, "minus_T_times_entropy": 72.6}, "the_same_rise_by_the_structures'_B3LYP-D4_kJ_per_mol": 32.8}, "rates": [{"celsius": 25, "barrier_by_ωB97M-V_kJ_per_mol": 34.0, "log10_of_the_rate_per_second_with_1_mol_per_L_of_etchant_with_its_parts_together": {"ωB97M-V": 6.8, "PBE0-D3(BJ)": 6.1, "r²SCAN-D4": 6.9, "LC-ωPBE-D3(BJ)": 5.5, "ωB97M-V in C-PCM": 6.0}}, {"celsius": 80, "barrier_by_ωB97M-V_kJ_per_mol": 47.1, "log10_of_the_rate_per_second_with_1_mol_per_L_of_etchant_with_its_parts_together": {"ωB97M-V": 5.9, "PBE0-D3(BJ)": 5.4, "r²SCAN-D4": 6.4, "LC-ωPBE-D3(BJ)": 5.0, "ωB97M-V in C-PCM": 5.2}}], "another_path": {"mechanism": "associative: the centre takes a new group, and the bond breaks afterwards", "points": ["the reactants' complex", "saddle 1", "intermediate 1", {"point": "saddle 4", "what": "Between the two ends of its descents, Si6–O5 breaks, H23 moves from O14 to O5 and H27 moves from O15 to O13.", "unstable_mode_per_cm": "134i", "that_mode_mostly_changes": ["O14–H23", "O5–H23"], "free_energy_at_25_C_kJ_per_mol": {"ωB97M-V": 46.8, "PBE0-D3(BJ)": 42.6, "r²SCAN-D4": 33.4, "LC-ωPBE-D3(BJ)": 45.5, "ωB97M-V in C-PCM": 53.8}, "energy_without_thermal_terms_by_ωB97M-V_kJ_per_mol": -13.3, "centre": "Si6", "centre's_charge": 1.98, "centre's_neighbours": [{"atoms": "Si6–O5", "group": "OH(Si), which leaves", "length_ang": 1.976, "bond_order": 0.35, "charge": -0.89, "hydrogen_bonds_accepted": 0}, {"atoms": "Si6–O7", "group": "OH", "length_ang": 1.654, "bond_order": 0.7, "charge": -0.88, "hydrogen_bonds_accepted": 1, "angle_from_the_leaving_atom": 84}, {"atoms": "Si6–O8", "group": "OH", "length_ang": 1.635, "bond_order": 0.77, "charge": -0.93, "hydrogen_bonds_accepted": 0, "angle_from_the_leaving_atom": 92}, {"atoms": "Si6–F9", "group": "F", "length_ang": 1.629, "bond_order": 0.6, "charge": -0.6, "hydrogen_bonds_accepted": 0, "angle_from_the_leaving_atom": 84}, {"atoms": "Si6–F10", "group": "F", "length_ang": 1.673, "bond_order": 0.54, "charge": -0.64, "hydrogen_bonds_accepted": 0, "angle_from_the_leaving_atom": 175}], "other_changing_bonds": [{"atoms": "O5–H23", "length_ang": 1.105, "bond_order": 0.52}, {"atoms": "O13–H27", "length_ang": 1.381, "bond_order": 0.28}, {"atoms": "O14–H23", "length_ang": 1.346, "bond_order": 0.3}, {"atoms": "O15–H27", "length_ang": 1.081, "bond_order": 0.55}]}, "the products' complex"], "barrier_at_25_C_kJ_per_mol": {"ωB97M-V": 46.8, "PBE0-D3(BJ)": 42.6, "r²SCAN-D4": 35.5, "LC-ωPBE-D3(BJ)": 45.5, "ωB97M-V in C-PCM": 53.8}}, "other_minima": [{"point": "intermediate 3", "what": "an adduct", "molecules": "Si₂H₆O₆F₂ + C₂H₄O₂ + 3 H₂O", "free_energy_at_25_C_kJ_per_mol": {"ωB97M-V": 8.8, "PBE0-D3(BJ)": 13.7, "r²SCAN-D4": 5.7, "LC-ωPBE-D3(BJ)": 13.4, "ωB97M-V in C-PCM": 18.8}, "energy_without_thermal_terms_by_ωB97M-V_kJ_per_mol": -76.7, "centre": "Si6", "centre's_charge": 1.98, "centre's_neighbours": [{"atoms": "Si6–O5", "group": "O(Si), which leaves", "length_ang": 1.635, "bond_order": 0.69, "charge": -1.02, "hydrogen_bonds_accepted": 0}, {"atoms": "Si6–O7", "group": "OH", "length_ang": 1.65, "bond_order": 0.74, "charge": -0.91, "hydrogen_bonds_accepted": 0, "angle_from_the_leaving_atom": 125}, {"atoms": "Si6–O8", "group": "OH₂", "length_ang": 1.889, "bond_order": 0.41, "charge": -0.71, "hydrogen_bonds_accepted": 0, "angle_from_the_leaving_atom": 91}, {"atoms": "Si6–F9", "group": "F", "length_ang": 1.624, "bond_order": 0.6, "charge": -0.59, "hydrogen_bonds_accepted": 0, "angle_from_the_leaving_atom": 113}, {"atoms": "Si6–F10", "group": "F", "length_ang": 1.702, "bond_order": 0.51, "charge": -0.62, "hydrogen_bonds_accepted": 1, "angle_from_the_leaving_atom": 93}]}], "ways_into_side_wells": [{"from": "intermediate 1", "to": "intermediate 3", "point": "saddle 5", "what": "Between the two ends of its descents, H33 moves from O17 to O7.", "unstable_mode_per_cm": "320i", "that_mode_mostly_changes": ["O7–H33", "O17–H33"], "free_energy_at_25_C_kJ_per_mol": {"ωB97M-V": 17.5, "PBE0-D3(BJ)": 16.4, "r²SCAN-D4": 7.3, "LC-ωPBE-D3(BJ)": 18.8, "ωB97M-V in C-PCM": 29.2}, "energy_without_thermal_terms_by_ωB97M-V_kJ_per_mol": -61.3, "centre": "Si6", "centre's_charge": 1.97, "centre's_neighbours": [{"atoms": "Si6–O5", "group": "O(Si), which leaves", "length_ang": 1.654, "bond_order": 0.66, "charge": -1.02, "hydrogen_bonds_accepted": 0}, {"atoms": "Si6–O7", "group": "OH", "length_ang": 1.704, "bond_order": 0.61, "charge": -0.79, "hydrogen_bonds_accepted": 1, "angle_from_the_leaving_atom": 116}, {"atoms": "Si6–O8", "group": "OH", "length_ang": 1.661, "bond_order": 0.74, "charge": -0.91, "hydrogen_bonds_accepted": 0, "angle_from_the_leaving_atom": 120}, {"atoms": "Si6–F9", "group": "F", "length_ang": 1.686, "bond_order": 0.51, "charge": -0.65, "hydrogen_bonds_accepted": 0, "angle_from_the_leaving_atom": 94}, {"atoms": "Si6–F10", "group": "F", "length_ang": 1.764, "bond_order": 0.44, "charge": -0.61, "hydrogen_bonds_accepted": 1, "angle_from_the_leaving_atom": 91}], "other_changing_bonds": [{"atoms": "O7–H33", "length_ang": 1.245, "bond_order": 0.37}, {"atoms": "O17–H33", "length_ang": 1.168, "bond_order": 0.46}]}], "net_reaction": {"about": "That bond's reaction with the neutral reagent, between separate molecules in the continuum with no explicit water, each at 1 mol/L but for water, which is pure. Against eight measured equilibria, ωB97M-V's net reactions are 28 kJ/mol (109%) too favourable for the four in which HF replaces a borate's OH, and 6 (47%) off on average for the rest. Against the NBS tables (Wagman et al., J. Phys. Chem. Ref. Data 11, Suppl. 2, 1982), ωB97M-V in SMD hydrates a lone HF 14 kJ/mol (43%) too weakly, and a water 4 kJ/mol (16%) too strongly, which by itself makes the side with HF too high.", "smiles": "F + O[Si](O)(O)O[Si](O)(O)F >> O[Si](O)(F)F + O[Si](O)(O)O", "free_energy_at_25_C_kJ_per_mol": {"ωB97M-V": -26.9, "PBE0-D3(BJ)": -25.4, "r²SCAN-D4": -29.9, "LC-ωPBE-D3(BJ)": -23.7, "CCSD(T)": -26.3, "ωB97M-V in C-PCM": -23.3}, "energy_without_thermal_terms_by_ωB97M-V_kJ_per_mol": -18.4}, "other_saddles_or_held_points": {"about": "These are the structures' own B3LYP-D4 energies, with no thermal terms, above the reactants' complex. None is on the paths above.", "list": [{"between": ["the reactants' complex", "intermediate 3"], "is_a_saddle": true, "energy_kJ_per_mol": 56.7, "changing_bonds_ang": ["Si–F 2.13", "O–H 1.49", "F–H 1.19", "O–H 1.16", "O–H 1.04"]}, {"between": ["the products' complex", "intermediate 3"], "is_a_saddle": true, "energy_kJ_per_mol": 78.0, "changing_bonds_ang": ["O–Si 1.85", "O–H 1.26", "O–H 1.39", "O–H 1.07", "O–H 1.16"]}]}, "starts_in_the_search": 8854, "series": ["Si–OSi(OH)₃, with OH or F on the centre, in which what changes is the number of F groups on the centre", "M(OH)₂F–OM(OH)₃, in which what changes is the element M", "Si(OH)₂F–OSi(OH)₃ with each etchant"], "structures_ang": {"the separate cluster": ["O -1.373 -2.008 1.056", "Si -1.193 -0.834 -0.059", "O -0.459 -1.336 -1.431", "O -2.723 -0.322 -0.278", "O -0.245 0.373 0.488", "Si 1.176 1.127 0.499", "O 1.483 1.993 -0.837", "O 2.341 0.025 0.709", "F 1.125 2.130 1.755", "H -0.593 -2.498 1.358", "H -0.848 -2.066 -1.935", "H -2.898 0.391 -0.910", "H 0.929 2.752 -1.075", "H 3.277 0.275 0.660"], "the reactants' complex": ["O -1.191 2.842 -2.416", "Si -0.894 1.504 -1.530", "O -0.275 0.271 -2.419", "O -2.270 0.993 -0.841", "O 0.207 1.976 -0.422", "Si 1.574 1.745 0.405", "O 1.360 1.258 1.922", "O 2.576 0.725 -0.381", "F 2.257 3.196 0.508", "F 1.258 -1.280 2.479", "C -3.416 -0.815 2.581", "C -2.005 -1.044 2.132", "O -1.638 -0.898 0.960", "O -1.173 -1.393 3.084", "O -0.054 -2.132 -0.958", "O 2.358 0.640 -3.056", "O 2.130 -1.858 0.275", "H -1.837 2.797 -3.136", "H 0.637 0.385 -2.782", "H -2.197 0.267 -0.173", "H 1.314 0.291 2.167", "H 2.592 0.730 -1.377", "H 1.783 -1.694 1.250", "H -3.457 0.157 3.099", "H -4.095 -0.795 1.721", "H -3.720 -1.588 3.301", "H -0.201 -1.406 2.769", "H -0.116 -1.376 -1.585", "H -0.647 -1.862 -0.222", "H 2.825 -0.091 -3.492", "H 2.598 1.438 -3.556", "H 2.458 -0.963 -0.019", "H 1.263 -2.019 -0.289"], "saddle 1": ["O 1.651 -1.469 -1.281", "Si 0.388 -1.513 -2.342", "O 0.199 -0.119 -3.165", "O 0.729 -2.724 -3.380", "O -0.922 -1.816 -1.442", "Si -2.155 -1.199 -0.561", "O -1.711 -0.474 0.839", "O -3.552 -0.822 -1.332", "F -2.705 -2.593 0.107", "F -1.591 0.736 -1.481", "C 0.660 3.923 1.007", "C -0.073 2.714 0.514", "O -0.814 2.901 -0.548", "O 0.029 1.602 1.051", "O 1.876 -1.715 1.341", "O 2.314 0.656 2.152", "O -0.346 -2.173 2.479", "H 2.547 -1.330 -1.627", "H -0.461 0.454 -2.701", "H 0.186 -2.826 -4.177", "H -1.126 0.323 0.809", "H -3.498 0.018 -1.814", "H -1.180 2.009 -0.902", "H 1.581 4.027 0.410", "H 0.058 4.830 0.860", "H 0.936 3.801 2.062", "H -0.694 -3.072 2.365", "H 2.096 -0.761 1.682", "H 1.742 -1.653 0.348", "H 2.326 0.710 3.120", "H 1.485 1.114 1.867", "H 0.973 -1.975 1.781", "H -0.948 -1.585 1.957"], "intermediate 1": ["O 2.420 0.169 -1.254", "Si 1.080 -0.146 -2.182", "O 1.381 0.149 -3.763", "O 0.692 -1.719 -2.162", "O -0.012 0.861 -1.566", "Si -1.549 1.145 -1.024", "O -1.790 1.124 0.639", "O -2.775 1.409 -2.116", "F -1.945 -0.536 -1.049", "F -1.213 2.862 -0.954", "C -0.616 -3.825 2.243", "C -0.646 -2.964 1.017", "O -1.766 -2.277 0.880", "O 0.287 -2.888 0.220", "O 2.096 1.408 1.020", "O 1.071 3.621 0.263", "O 0.255 0.050 2.128", "H 3.237 -0.329 -1.409", "H 1.622 1.049 -4.027", "H 0.461 -2.128 -1.289", "H -1.759 2.005 1.043", "H -2.880 2.337 -2.369", "H -1.740 -1.653 0.104", "H -1.558 -4.384 2.338", "H 0.239 -4.510 2.212", "H -0.530 -3.169 3.125", "H 0.101 0.273 3.059", "H 1.682 2.315 0.751", "H 2.286 0.915 0.160", "H 0.839 4.218 0.991", "H 0.222 3.411 -0.190", "H 1.364 0.865 1.515", "H -0.556 0.346 1.645"], "saddle 2": ["O 2.141 -1.326 1.545", "Si 0.667 -0.685 1.781", "O -0.029 -1.371 3.087", "O 0.704 0.907 2.128", "O -0.283 -0.874 0.427", "Si -0.339 -2.189 -0.822", "O 0.775 -1.307 -1.725", "O 0.036 -3.281 0.368", "F -1.906 -1.810 -1.083", "F -0.408 -3.395 -2.020", "C -3.873 2.216 0.421", "C -2.601 1.540 0.025", "O -1.931 2.074 -0.927", "O -2.241 0.508 0.654", "O 0.300 1.400 -1.686", "O 3.228 -0.369 -0.731", "O 2.226 2.039 0.143", "H 2.669 -1.025 0.764", "H -0.285 -2.304 3.024", "H 1.241 1.456 1.507", "H 0.955 -1.693 -2.597", "H 0.146 -4.192 0.058", "H -1.252 -0.118 0.441", "H -4.564 1.500 0.883", "H -3.619 2.988 1.167", "H -4.333 2.713 -0.443", "H -0.956 1.674 -1.194", "H 0.471 0.429 -1.738", "H 0.974 1.745 -1.051", "H 2.476 -0.715 -1.261", "H 4.037 -0.713 -1.137", "H 2.750 2.855 0.158", "H 2.826 1.322 -0.168"], "intermediate 2": ["O 2.251 -1.410 0.249", "Si 0.920 -1.198 1.142", "O 0.766 -2.367 2.258", "O 0.879 0.246 1.895", "O -0.453 -1.190 0.159", "Si -1.124 -2.539 -1.002", "O -0.560 -1.609 -2.253", "O -0.163 -3.560 -0.127", "F -2.595 -2.149 -0.429", "F -1.744 -3.741 -1.993", "C -2.941 2.956 0.815", "C -1.924 1.864 0.908", "O -1.189 1.892 1.997", "O -1.772 1.013 0.023", "O 0.249 1.026 -2.212", "O 2.740 0.759 -1.256", "O 2.671 1.998 1.184", "H 2.514 -0.679 -0.374", "H 0.465 -3.218 1.893", "H 1.601 0.925 1.682", "H -0.757 -1.953 -3.138", "H -0.155 -4.484 -0.418", "H -0.961 -0.304 0.120", "H -3.653 2.750 0.007", "H -3.462 3.070 1.776", "H -2.414 3.902 0.609", "H -0.454 1.205 1.980", "H -0.039 0.084 -2.263", "H -0.311 1.395 -1.508", "H 1.851 0.917 -1.681", "H 3.401 0.810 -1.962", "H 3.516 1.918 1.653", "H 2.846 1.671 0.268"], "saddle 3": ["O 2.927 -1.083 0.050", "Si 1.580 -0.883 0.922", "O 1.517 -2.102 1.985", "O 1.540 0.606 1.649", "O 0.210 -0.823 -0.003", "Si -0.750 -2.378 -1.221", "O -1.883 -2.235 -0.031", "O -0.634 -1.338 -2.452", "F -1.441 -3.614 -2.056", "F 0.587 -3.175 -0.793", "C -2.270 3.426 0.687", "C -1.245 2.337 0.729", "O -0.371 2.451 1.705", "O -1.211 1.408 -0.086", "O -1.033 -2.615 2.616", "O 3.174 0.814 -1.809", "O 0.488 1.138 -2.392", "H 3.097 -0.402 -0.661", "H 0.608 -2.327 2.327", "H 2.274 0.873 2.224", "H -2.673 -2.784 -0.161", "H -0.192 -0.457 -2.376", "H -0.325 0.022 0.021", "H -3.006 3.232 -0.100", "H -2.765 3.504 1.667", "H -1.762 4.386 0.499", "H 0.326 1.729 1.675", "H -1.427 -2.445 1.732", "H -1.422 -1.945 3.200", "H 2.237 0.981 -2.069", "H 3.611 0.513 -2.620", "H -0.038 1.538 -1.673", "H 0.271 1.649 -3.187"], "the products' complex": ["O 3.521 -0.940 -1.013", "Si 2.124 -0.425 -0.346", "O 1.844 -1.501 0.838", "O 2.181 1.121 0.202", "O 0.928 -0.405 -1.475", "Si -1.148 -3.321 -0.908", "O -1.995 -2.297 -0.004", "O -0.272 -2.684 -2.093", "F -0.247 -4.169 0.109", "F -2.093 -4.417 -1.593", "C -2.283 3.005 0.283", "C -1.044 2.245 -0.077", "O 0.036 2.618 0.568", "O -1.042 1.318 -0.896", "O -0.520 -1.015 2.023", "O -3.239 -0.305 -1.086", "O 3.845 1.793 2.146", "H 3.897 -0.446 -1.757", "H 1.001 -1.359 1.349", "H 2.818 1.358 0.938", "H -2.515 -1.543 -0.447", "H 0.200 -1.820 -1.924", "H 0.202 0.258 -1.319", "H -3.015 2.947 -0.531", "H -2.717 2.532 1.180", "H -2.046 4.048 0.529", "H 0.837 2.040 0.362", "H -1.130 -1.424 1.371", "H -0.691 -0.062 1.963", "H -2.519 0.367 -1.133", "H -3.504 -0.468 -2.004", "H 3.813 1.170 2.890", "H 4.772 1.783 1.857"], "saddle 4": ["O 2.021 -1.348 2.268", "Si 0.643 -0.470 2.207", "O -0.320 -0.945 3.431", "O 0.852 1.134 2.316", "O 0.033 -0.869 0.724", "Si 0.184 -2.330 -0.599", "O 0.291 -1.099 -1.698", "O 1.481 -2.958 0.175", "F -1.304 -2.741 -0.076", "F 0.176 -3.537 -1.757", "C -3.630 2.118 0.542", "C -2.292 1.529 0.175", "O -1.434 2.276 -0.379", "O -2.088 0.309 0.469", "O 0.644 1.411 -1.373", "O 0.349 -1.648 -4.319", "O 2.548 2.036 0.380", "H 2.494 -1.497 3.100", "H -1.048 -0.378 3.727", "H 1.459 1.556 1.660", "H 0.326 -1.352 -2.661", "H 1.839 -2.497 0.961", "H -0.885 -0.291 0.513", "H -4.425 1.365 0.448", "H -3.585 2.430 1.599", "H -3.858 3.000 -0.071", "H -0.262 1.759 -0.895", "H 0.552 0.399 -1.474", "H 1.408 1.606 -0.759", "H 0.787 -2.488 -4.528", "H 0.856 -0.979 -4.806", "H 2.814 2.970 0.344", "H 3.375 1.528 0.355"], "intermediate 3": ["O -0.952 0.865 -2.040", "Si -0.922 -0.766 -1.931", "O 0.485 -1.356 -2.499", "O -2.118 -1.358 -2.879", "O -1.162 -1.210 -0.393", "Si -0.891 -1.250 1.219", "O -0.116 -0.080 2.087", "O 0.845 -1.940 0.945", "F -1.255 -2.681 1.897", "F -2.432 -0.624 1.582", "C 1.639 3.200 1.588", "C 0.520 2.694 0.731", "O -0.680 2.994 1.165", "O 0.719 2.018 -0.286", "O 2.494 -0.105 0.089", "O 1.086 -3.668 -1.099", "O -2.706 1.797 0.057", "H -0.347 1.356 -1.423", "H 0.787 -2.210 -2.113", "H -3.035 -1.115 -2.677", "H -1.433 2.527 0.658", "H 1.509 -1.237 0.636", "H 0.912 -2.676 0.278", "H 2.563 3.281 1.004", "H 1.796 2.464 2.395", "H 1.378 4.161 2.052", "H -0.694 0.606 2.450", "H 1.957 0.695 -0.108", "H 2.857 -0.381 -0.766", "H 0.424 -4.371 -1.206", "H 1.947 -4.109 -1.182", "H -2.806 0.977 0.578", "H -2.367 1.501 -0.811"], "saddle 5": ["O 0.582 -2.489 -1.556", "Si -0.020 -1.075 -2.176", "O 1.106 0.058 -1.908", "O -0.300 -1.191 -3.784", "O -1.465 -0.743 -1.538", "Si -2.289 -0.574 -0.114", "O -1.340 -0.185 1.248", "O -3.944 -0.708 -0.092", "F -2.155 -2.200 0.310", "F -2.455 1.160 -0.397", "C 1.325 3.931 0.424", "C 0.217 2.928 0.475", "O -0.669 3.043 -0.494", "O 0.149 2.038 1.328", "O 1.796 -2.431 0.902", "O 2.301 0.272 0.466", "O -0.067 -1.752 2.567", "H 0.006 -3.269 -1.582", "H 1.550 0.149 -1.017", "H 0.453 -1.348 -4.372", "H -0.897 0.706 1.291", "H -4.412 0.119 -0.276", "H -1.353 2.316 -0.449", "H 1.821 4.003 1.399", "H 2.057 3.583 -0.324", "H 0.952 4.912 0.098", "H -0.614 -2.508 2.838", "H 1.406 -2.562 0.003", "H 2.402 -3.171 1.060", "H 1.665 0.770 1.010", "H 2.239 -0.659 0.771", "H 0.665 -2.110 1.962", "H -0.711 -1.017 1.928"]}, "run_times": ["search by a learned potential (OrbMol-v2) plus a model of solvation (33 atoms): 1,038 s on 32 vCPUs (AMD EPYC).", "convergence of saddles, with the descents to their ends, by B3LYP-D4 in C-PCM water, in PySCF, 7 runs (33 atoms): 305 to 3,109 s each on 16 vCPUs (AMD EPYC, Intel Xeon).", "relaxation of the lowest candidates by B3LYP-D4 in C-PCM water, in PySCF, 6 runs (33 atoms): 124 to 957 s each on 16 vCPUs (AMD EPYC, Intel Xeon).", "vibrations by B3LYP-D4 in C-PCM water, in PySCF, 10 runs (33 atoms): 959 to 1,475 s each on 32 vCPUs (AMD EPYC, Intel Xeon).", "def2-TZVPD single points in PySCF, in four functionals in SMD water, and in ωB97M-V also in C-PCM and a vacuum, 13 runs (33 atoms): 960 to 1,785 s each on 8 vCPUs (AMD EPYC, Intel Xeon).", "search by a learned potential (OrbMol-v2) plus a model of solvation, 3 runs (14 to 19 atoms): 110 to 799 s each on 16 vCPUs (AMD EPYC, Intel Xeon).", "relaxation of the lowest candidates by B3LYP-D4 in C-PCM water, in PySCF (14 atoms): 283 s on 8 vCPUs (AMD EPYC).", "vibrations by B3LYP-D4 in C-PCM water, in PySCF, 3 runs (14 to 19 atoms): 184 to 224 s each on 16 vCPUs (AMD EPYC).", "relaxation of the lowest candidates by B3LYP-D4 in C-PCM water, in PySCF, 5 runs (2 to 19 atoms): 12 to 205 s each on 4 vCPUs (AMD EPYC, Intel Xeon).", "def2-TZVPD single points in PySCF, in four functionals in SMD water, and in ωB97M-V also in C-PCM and a vacuum, 6 runs (2 to 19 atoms): 11 to 358 s each on 4 vCPUs (AMD EPYC, Intel Xeon).", "search by a learned potential (OrbMol-v2) plus a model of solvation, 3 runs (2 to 9 atoms): 11 to 208 s each on 4 vCPUs (AMD EPYC).", "vibrations by B3LYP-D4 in C-PCM water, in PySCF, 3 runs (2 to 9 atoms): 7 to 62 s each on 4 vCPUs (AMD EPYC)."]}